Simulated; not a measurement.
{"formula": "K2Au2Se3", "space_group": "C2/c", "property": "relaxed structure and formation energy", "method": {"name": "r²SCAN+rVV10", "program": "our DFT code"}, "notes": ["A learned potential took the relaxation's first steps, and DFT finished it. No distortion of lower symmetry was looked for, except any that an order of spins or orbitals brings, so the crystal may be unstable against one.", "The values with spin–orbit coupling rest on a further run, with no atom moved. All the others leave it out. In our tests on six compounds, our DFT code and VASP differed by 0.01 eV per atom on average in the coupling's effect on the formation energy.", "The hull is built from a list of measured and predicted phases of these elements, in the same method. Most of those were relaxed by a learned potential and then loosely by DFT, which in a few left the potential's cell as it was.", "In our tests the cohesive energies of 22 transition metals missed by 0.4 eV per atom on average, and a compound carries its elements' errors in proportion.", "A label such as Se1 counts that element's sites, in the structure's order.", "The formation energy is relative to bcc K, fcc Au and trigonal Se.", "Our list of phases has no other structure of this formula, so none was compared.", "The gap in r²SCAN+rVV10 is typically 20 to 30% too narrow, by our tests."], "structure": {"cell": {"a": 9.466, "b": 12.434, "c": 6.88, "beta": 91.79}, "sites": [["K", "8f", 0.2507, 0.1122, 0.3615], ["Au", "8f", 0.074, 0.2165, 0.9623], ["Se", "4e", 0, 0.929, 0.25], ["Se", "8f", 0.1192, 0.3643, 0.1855]], "relaxed_in": "r²SCAN+rVV10", "before_relaxation": {"source": "a guess, made by putting other elements into another crystal's structure, and relaxing or resizing it with learned potentials", "space_group": "C2/c", "cell": {"a": 9.569, "b": 12.588, "c": 7.033, "beta": 92.34}, "sites": [["K", "8f", 0.2497, 0.1109, 0.3645], ["Au", "8f", 0.0712, 0.2163, 0.9625], ["Se", "4e", 0, 0.9274, 0.25], ["Se", "8f", 0.117, 0.3607, 0.1865]]}}, "values": {"formation_energy_eV_per_atom": -0.684, "energy_above_hull_meV_per_atom": 51, "cohesive_energy_eV_per_atom": 3.19, "band_gap_eV": 1.77, "gap_is_direct": false, "least_direct_gap_eV": 1.79, "density_g_per_cm3": 5.82, "volume_Å3_per_atom": 28.91, "magnetic_order": "none", "formation_energy_with_spin_orbit_eV_per_atom": -0.673, "band_gap_with_spin_orbit_eV": 1.73, "least_direct_gap_with_spin_orbit_eV": 1.75, "dimensions_of_bonding": 3, "is_polar": false, "nearest_neighbours_Å": {"Au–Se": 2.42, "K–Se": 3.33}, "neighbours": {"K": "7 Se at 3.33 to 4.09 Å, 4 Au at 3.43 to 3.77 Å and 1 K at 3.92 Å [3 more Se at 4.67 to 4.79 Å]", "Au": "3 Se (2 at 2.42 and 1 at 3.27 Å, the nearest two 173° apart) and 1 Au at 3.20 Å [AuSe₃, flat, with angles of 80, 107 and 173°; 1 more Se at 3.59 Å]", "Se1": "2 Au at 2.42 Å (83° apart) and 4 K (2 at 3.36 and 2 at 3.67 Å)", "Se2": "3 Au (1 at 2.42, 1 at 3.27 and 1 at 3.59 Å), 1 Se at 2.45 Å and 5 K (3 at 3.33 to 3.57 and 2 at 4.01 to 4.09 Å)"}, "lowest_mixture_of_other_formulas": [{"formula": "KAuSe2", "space_group": "P4/mbm", "share_of_atoms": 0.571, "formation_energy_eV_per_atom": -0.683, "structure_is_from": "the Materials Project"}, {"formula": "KAuSe", "space_group": "Cmcm", "share_of_atoms": 0.429, "formation_energy_eV_per_atom": -0.803, "structure_is_from": "the Materials Project"}], "energy_above_that_mixture_meV_per_atom": 51}, "notes_on_the_results": {"notes": ["Through its 3 Se, Au shares an edge with 1 Au, and a corner with 1 Au (Au–Se–Au 83°). That count leaves out K.", "The relaxed crystal is itself among the listed phases, one built by analogy with a form of Cs₂Au₂Se₃.", "No moments survive from a start with parallel spins.", "The band gap is indirect, from a point near k = (0.53, 0, −0.25) to the zone-boundary point k = (0.5, 0.5, −0.5). The least direct gap lies at a point near k = (0.48, 0.02, 0.48). Here k is in the reciprocal axes of the conventional cell."], "on_the_method": {"known_error": "On compounds with a large volume per atom in our tests, it missed measured formation enthalpies by 0.06 eV per atom and volumes by 1.7% on average. Its competing phases and elements may have used any of our builds. Put on one zero, their energies agreed within 0.13 meV per atom in nine of ten, but about one magnetic run in fifty ended in another state."}}, "run_times": {"relaxation_and_ground_state": ["The learned potential PET-MAD, first guess at the structure, which DFT may not use (14 atoms): 17 s on 4 vCPUs (AMD EPYC).", "Our DFT code, r²SCAN+rVV10 single point, 2 runs (14 atoms, 24 k-points): 15 s and 28 s (spin-polarised) on 4 vCPUs (Intel Xeon).", "Our DFT code, r²SCAN+rVV10 single point (14 atoms, 96 k-points): 12 s on 16 vCPUs (Intel Xeon).", "Our DFT code, r²SCAN+rVV10 relaxation (14 atoms, 24 k-points, 10 steps): 27 s on 16 vCPUs (Intel Xeon).", "Our DFT code, r²SCAN+rVV10 single point with band energies, 3 runs (14 atoms, 24 k-points): from 15 s (bands at 64 k-points) to 30 s (bands at 76 k-points) on 16 vCPUs (Intel Xeon), summing to 69 s.", "Our DFT code, r²SCAN+rVV10+SOC single point with band energies (14 atoms, 24 k-points, bands at 11 k-points): 16 s on 16 vCPUs (Intel Xeon).", "Together these used 37 vCPU-minutes."]}}